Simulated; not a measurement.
{"formula": "C4H8F2O6Pb2S2", "space_group": "C2/c", "property": "orbital make-up of the electronic states", "method": {"name": "r²SCAN+rVV10, with Löwdin's projections of the states", "program": "our DFT code", "known_error": "In our tests on 61 crystals, our DFT code and VASP agreed within 0.05 eV on a centre and 1 point on a share nine times in ten, but another choice of orbitals often changes a share by 10 to 60% of itself, and typically moves a centre by 0.1 eV, or by 0.3 for an early metal's d and 0.7 for a metal's p."}, "notes": ["Our DFT code projects the states on free atoms' orbitals, made orthogonal by Löwdin's method, and our own script averages over energy, so counts and shares are approximate.", "A shell's centre is the mean energy of the middle 80% of its filled states, over all its element's atoms, and its marks are the means around their 10% and 90% points. Its count includes its share of the bonds, so a formally empty shell has one too.", "What a shell has below the lowest energy that is counted, as in the 2s bands of N, O and F, is left out, so its count can be short.", "Energies are from the valence-band top, and states are counted down to −12 eV, or −17 for Pb 6s. A shell may have gaps between its marks, so its centre is a mean and needn't be a level. Weight in a distant band can pull a mark far out, and the centre too.", "The shares of the highest filled and the lowest empty state are means over any states that are degenerate with them. Those within 0.3 eV can differ, since a flatter band nearby can outweigh that state.", "The rest of the states lies in shells that aren't named, such as most elements' outer s, or in no orbital, as between the atoms.", "These states are calculated without spin–orbit coupling, which would split Pb 6p.", "The remaining notes are on the crystal's structure and ground state.", "The gap in r²SCAN+rVV10 is typically 20 to 30% too narrow, by our tests.", "With spin–orbit coupling a gap in r²SCAN+rVV10 is usually too narrow, so it needn't be nearer the real one than the gap without."], "structure": {"cell": {"a": 26.569, "b": 4.567, "c": 8.714, "beta": 97.57}, "sites": [["Pb", "8f", 0.2041, 0.0159, 0.3571], ["H", "8f", 0.0256, 0.2754, 0.1153], ["H", "8f", 0.0292, 0.2759, 0.9152], ["H", "8f", 0.0698, 0.234, 0.6414], ["H", "8f", 0.0731, 0.2336, 0.4389], ["C", "8f", 0.0251, 0.4181, 0.0141], ["C", "8f", 0.0701, 0.3728, 0.5394], ["O", "8f", 0.1249, 0.2482, 0.2082], ["O", "8f", 0.1297, 0.2535, 0.9313], ["O", "8f", 0.1699, 0.3555, 0.5951], ["S", "8f", 0.1281, 0.431, 0.0714], ["F", "8f", 0.2481, 0.4623, 0.8759]], "relaxed_in": "r²SCAN+rVV10", "starting_structure": "a measured one from the Crystallography Open Database"}, "values": {"filled_shells": {"Pb 6s": {"electrons_per_atom": 1.9, "centre_eV": -4.59, "lower_mark_eV": -7.5, "upper_mark_eV": -0.4}, "Pb 6p": {"electrons_per_atom": 0.8, "centre_eV": -3.91, "lower_mark_eV": -7.2, "upper_mark_eV": -1.8}, "H 1s": {"electrons_per_atom": 0.7, "centre_eV": -4.83, "lower_mark_eV": -9.6, "upper_mark_eV": -2.2}, "C 2p": {"electrons_per_atom": 3.2, "centre_eV": -4.53, "lower_mark_eV": -8.2, "upper_mark_eV": -1.9}, "O 2p": {"electrons_per_atom": 4.8, "centre_eV": -2.91, "lower_mark_eV": -6.8, "upper_mark_eV": -0.7}, "S 3p": {"electrons_per_atom": 1.5, "centre_eV": -6.23, "lower_mark_eV": -9.4, "upper_mark_eV": -3.9}, "F 2p": {"electrons_per_atom": 5.6, "centre_eV": -3.0, "lower_mark_eV": -4.8, "upper_mark_eV": -1.4}}, "shares_within_0.3_eV_of_the_valence_band_top_percent": {"O 2p": 61, "Pb 6s": 19, "F 2p": 15, "C 2p": 1, "Pb 6p": 1, "the rest": 2}, "shares_within_0.3_eV_of_the_conduction_band_bottom_percent": {"Pb 6p": 72, "O 2p": 5, "H 1s": 2, "S 3p": 2, "C 2p": 2, "Pb 6s": 1, "F 2p": 1, "the rest": 15}, "shares_of_the_highest_filled_state_percent": {"O 2p": 63, "Pb 6s": 19, "F 2p": 14, "S 3p": 1, "C 2p": 1, "the rest": 1}, "shares_of_the_lowest_empty_state_percent": {"Pb 6p": 78, "O 2p": 5, "S 3p": 2, "Pb 6s": 1, "H 1s": 1, "the rest": 13}}, "ground_state": {"method": "r²SCAN+rVV10", "program": "our DFT code", "energy_above_hull_meV_per_atom": 115, "magnetic_order": "none"}, "run_times": {"this_property": ["Our DFT code, r²SCAN+rVV10 single point with density of states (48 atoms, 108 k-points, 1,183-point k-mesh for the density of states): 2.5 min on 16 vCPUs (AMD EPYC)."]}}